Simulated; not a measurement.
{"formula": "In2AmTe4", "space_group": "Cccm", "property": "electric field gradients and quadrupole couplings", "method": {"name": "r²SCAN+rVV10", "program": "dft", "known_error": "In our tests on 74 crystals, none a known magnet or with a U, 83 quadrupole couplings lay typically 10% from the measured ones, but small ones can be far off, and in four salts with nearly degenerate d orbitals Fe's Mössbauer splittings were mostly 1.6 to 3 times too large."}, "notes": ["The gradients are for atoms at rest. Vzz is the tensor's principal value of largest size. A coupling is the size of eQVzz/h, for the isotope's tabulated quadrupole moment Q (Stone, IAEA, INDC(NDS)-0833, 2021). A site's number counts its element's sites in the structure's order.", "Spin–orbit coupling is left out, which can move the gradients at and beside In, Am and Te. In our tests it moved some heavy elements' by next to nothing, and Bi's in Bi₂Se₃ by over half.", "The gradients are those of the magnetic state, whose order, uneven filling of the orbitals or slight distortion can give a site a gradient or an asymmetry that the structure's symmetry forbids. Where it makes a site's atoms differ, the largest is given. An NQR line leaves out the hyperfine field of that order, which would split it.", "The remaining notes are on the crystal's structure and ground state.", "Nearly all the compounds of Am from which the hull is built are copies of like elements' compounds, so a missing competing phase is likelier than usual.", "A partly filled 5f shell has several states in r²SCAN, and a calculation can end in one that is up to 0.1 eV per atom above the lowest, with another gap and another ranking of the magnetic orders. In our tests, r²SCAN's volumes for metals with moments on americium ran from 4 to 15% too large. In our tests against measurement, r²SCAN bound trivalent americium too weakly, by about 0.8 eV for each Am atom, and tetravalent by 0.4. So it can make americium divalent where it really isn't.", "The ground state's moments on americium are the spins alone, without the orbital moments that spin–orbit coupling brings. In trivalent americium, the usual kind, the orbital moment cancels the spin, so americium may really have no moment.", "DFT can miss strong correlation in the 5f bands of americium, so the real states at the Fermi level may be quite different.", "r²SCAN+rVV10 can give a metal moments that are too large, or that the real one lacks, and can choose the wrong order."], "caution": "Some of these results are doubtful; see the notes after them.", "structure": {"cell": {"a": 7.196, "b": 11.474, "c": 11.605}, "sites": [["In", "8l", 0.0032, 0.2683, 0], ["Am", "4a", 0, 0, 0.25], ["Te", "8k", 0.25, 0.25, 0.1881], ["Te", "8l", 0.2235, 0.9368, 0]], "relaxed_in": "r²SCAN+rVV10", "starting_structure": "a guess, made by putting other elements into another crystal's structure, with its cell estimated from like compounds, by learned potentials and a fit to DFT's volumes"}, "values": {"sites": {"In": {"Vzz_1e21_V_per_m2": -4.27, "asymmetry": 0.73, "Vzz_axis": "at 19° to its shortest bond (to Te)", "isotope": "115In", "quadrupole_coupling_size_MHz": 79.8, "highest_NQR_line_MHz": 12.7}, "Am": {"Vzz_1e21_V_per_m2": null}, "Te1": {"Vzz_1e21_V_per_m2": -32.5, "asymmetry": 0.25}, "Te2": {"Vzz_1e21_V_per_m2": -32.6, "asymmetry": 0.54}}}, "ground_state": {"method": "r²SCAN+rVV10", "program": "dft", "energy_above_hull_meV_per_atom": 19, "magnetic_order": "antiferromagnetic", "kind_of_order_is_decided_in_this_method": false}, "notes_on_the_results": {"notes": ["In 10²¹ V/m², Vzz comes out as −9.64 (asymmetry 0.57) at Am. That isn't given as a value, since the f shell may be partly filled, and this calculation can't be relied on for which of its orbitals are filled.", "By Löwdin's projections, In's p orbital along the axis of Vzz holds 0.58 electrons, and the two across it 0.57 each on average. These counts move charge from anions to cations, so they compare only between sites with like neighbours, and to about 0.03 electron. In our tests an imbalance of under 0.2 electron followed the gradient poorly.", "At Te1 and Te2, a coarser mesh of k-points may change the gradient by up to a quarter, or by 0.04 × 10²¹ V/m² where it is small.", "The remaining notes are on the crystal's structure and ground state.", "The magnetic order is undecided, since the lowest states are too close to rank with confidence.", "The ground state's bands, in r²SCAN+rVV10, touch or overlap only slightly, and that functional can close a real gap.", "Spin–orbit coupling takes the ground state's density of states at the Fermi level from 0.08 to 0.75 per eV per atom. So large a change may come from a sharp peak, and is then unreliable."]}, "run_times": {"this_property": ["r²SCAN+rVV10 single point with electric field gradients, 2 runs (28 atoms, spin-polarised): 67 s (72 k-points) and 3.9 min (135 k-points) on 16 vCPUs.", "r²SCAN+rVV10 single point (28 atoms, 120 k-points, spin-polarised): 2.0 min on 16 vCPUs (AMD EPYC).", "Together these used 1.9 vCPU-hours."]}}